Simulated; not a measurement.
{"formula": "EuMg5As4", "space_group": "P-3m1", "property": "Bader charges", "method": {"name": "r²SCAN, with Bader's analysis of the density", "program": "our DFT code", "known_error": "In our tests on over 100 crystals, our DFT code's and VASP's mean charges of an element differed by 0.01 e in the median, and by about 0.3 e at most, in perchlorates, where our DFT code's match a calculation with all the electrons."}, "notes": ["Sites are numbered by element in the order of the structure's list, and are given only where an element's atoms differ by 0.05 e or more.", "A Bader charge is not an oxidation state: in a salt it's usually smaller, and in an alloy it also counts how the atoms share the space.", "Our own script averages the atoms' charges, and gives any maximum of the density on a bond between two like atoms of a non-metal or metalloid to those atoms.", "Electrons between the atoms, as in an electride, count as an atom's unless the density has a maximum there.", "The remaining notes are on the crystal's structure and ground state.", "r²SCAN can make the volume of a compound of divalent Eu 5% too small.", "r²SCAN can choose the wrong magnetic order in a metal."], "caution": "The crystal's structure or ground state is in some doubt; see the notes after the results.", "structure": {"cell": {"a": 4.326, "c": 14.002}, "sites": [["Eu", "1a", 0, 0, 0], ["Mg", "1b", 0, 0, 0.5], ["Mg", "2d", "1/3", "2/3", 0.1934], ["Mg", "2d", "1/3", "2/3", 0.6699], ["As", "2d", "1/3", "2/3", 0.3887], ["As", "2d", "1/3", "2/3", 0.8653]], "relaxed_in": "r²SCAN", "starting_structure": "a calculated one, made by putting other elements into a structure from the Materials Project or the Crystallography Open Database and relaxing it with the learned potential PET-OMat"}, "values": {"mean_charges_e": {"Eu": 1.38, "Mg": 1.61, "As": -2.35}, "charges_of_unlike_sites_e": {"Mg1": 1.65, "Mg2": 1.59, "Mg3": 1.6, "As1": -2.42, "As2": -2.28}, "mean_basin_volumes_Å3": {"Eu": 21.1, "Mg": 6.8, "As": 43.0}}, "ground_state": {"method": "r²SCAN", "program": "our DFT code", "energy_above_hull_meV_per_atom": 19, "magnetic_order": "ferromagnetic", "kind_of_order_is_decided_in_this_method": false}, "notes_on_the_results": {"notes": ["The remaining notes are on the crystal's structure and ground state.", "The magnetic order is undecided, since the lowest states are too close to rank with confidence.", "r²SCAN puts europium's filled 4f states too high, which often closes a gap, and then makes its magnetic order unreliable. In that functional the crystal's electrons nearly fill whole bands, so the real one may well be a semiconductor."]}, "run_times": {"this_property": ["Our DFT code, r²SCAN single point with Bader charges (10 atoms, 576 k-points, spin-polarised): 23 s on 16 vCPUs (Intel Xeon)."]}}